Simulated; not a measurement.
{"film": "amorphous Ga–Zn oxide (Ga:Zn = 5:1)", "defect": "an added water molecule", "series": "Water molecules in amorphous Ga–Zn oxide (Ga:Zn = 5:1), from site to site", "method": "Plane-wave PAW DFT in our DFT code, at the one k-point (¼, ¼, ¼) and at the film's own fixed lattice. r²SCAN found the structures, with the middle of a smooth cutoff at 330 eV in the searches and then at 540 eV. HSE06, DD-PBE0 and HISS are single points at those structures, at 510 eV. DD-PBE0 has 1/ε∞ = 0.309 of exact exchange, by the film's calculated ε∞, and HISS is a double range-separated hybrid. An even number of electrons was relaxed without spin, and then tested for a lower magnetic state in r²SCAN, but not in the hybrids. \"HSE06, relaxed\" is no single point, but has each structure converged again in HSE06. At each charge DFT relaxed starting structures about the site. Where a first round of those gave a form of the wanted sort, with an even number of electrons, a learned potential proposed more. The lowest form of that sort was taken, which needn't be the lowest in the cell. Where hops were searched, it then settled, step by step, into any lower minimum that it reaches with its charge kept, either over less than 0.2 eV or, if that minimum is no hop away, by a way no higher than its lowest hop. The film wasn't annealed about it. Only the neutral molecule was searched, whole or split into two hydroxyls. For those, each H in turn was also tried on every O within 6 Å of the chosen one, so they needn't be neighbours. The first starts lay within about 3.5 Å of the chosen O, and were followed wherever they relaxed to. No dispersion correction was added, which would lower a molecule's energy in the film. Its turning and rattling are treated as harmonic vibrations, which is crude in a wide void. A formation energy counts from the free molecule at rest. The edges are from a 2×2×2 mesh through Γ. Electrons that spread over more than a quarter of the atoms are the band's, and give no value. Atoms' charges and spins, lengths and harmonic wavenumbers are r²SCAN's, the last with all but the defect's own atoms held. A free energy adds the ideal gases, those atoms' modes and an O₂'s spin states, less the chosen O's three modes for each O of the film that those atoms include or replace, and no other change in the film's vibrations or edges. To see whether the glass itself had relaxed, each of r²SCAN's forms was undone and relaxed, which can miss a gain. A form one hop away wasn't, and may include one. It's the end of a hop that was recorded, and others may end lower. In, Ga and Zn count as bonded to O, F or N within 2.65, 2.35 and 2.5 Å, and to Cl within 0.35 more. Two anions are bonded within 2.1 Å, or 2.3 with Cl. A metal's count of O leaves out an added O₂. Its bond to O is broken or made if it passes that length by 0.15 Å on both sides. Coordinates are in Å from the middle of the defect's anions, or from the O that has most of a lone hole, as are a form's distances to the chosen site and to other forms. The film's change leaves out any atom that is added or taken out, with its bonds.", "film's_making": "The film is modelled by 8 cubic, periodic and stoichiometric cells of 174 atoms, with no surface and no hydrogen of their own. A learned potential cooled each from a melt, at 10 K/ps from 1,900 to 700 K, at no pressure. r²SCAN relaxed the cells to zero pressure, though a cube keeps a shear stress of about 1 GPa, and aged them: it put a vacancy (neutral, and +2) or a proton at each O, or a hydride beside each metal atom, relaxed, undid that and relaxed again, and kept any form that was over 0.04 eV lower with no O–O or metal–metal bond. A wider search can still find lower ones. A sputtered or ALD film isn't made so, and its structure may differ.", "known_errors": "At 30 sites of ten such defects in three compositions, r²SCAN's search was repeated with up to twice the starts and other random shakes. Of their 55 forms, 51 kept their energy within 0.05 eV. The other four differed by 0.3 to 0.5 eV (20 to 35% of r²SCAN's mean gap), two each way, so a search can miss a lower form. In cells four times as large, relaxed again in r²SCAN at the lower cutoff and with no new search, 55 formation energies moved by 0.13 eV, and 39 levels by 0.12 (root mean squares; both about 9% of that gap). Those of charged added O, of two holes and of two trapped electrons moved by up to 0.5. At the same structures, 16 r²SCAN levels differed in VASP by 0.04 eV, and 47 formation energies by 0.08 (root mean squares; 3 and 6% of that gap).", "lab_check": "No energy or level of this defect in an amorphous film was compared with a measurement, so those and their trends with composition are unchecked. In crystals, the enthalpies of making Zn(OH)₂, GaOOH and In(OH)₃ from their metals' oxides and water vapour were compared with measured ones, at 298 K and with r²SCAN's harmonic modes. HSE06's were 20% off (0.14 eV for each H₂O; a root mean square), within our bar of 0.2 eV, DD-PBE0's 19%, HISS's 18% and r²SCAN's 6%. HSE06's changes between metals were off by 97% of the measured changes (0.2 eV), which misses our bar of 50%, mostly as it binds GaOOH's water too weakly. The other hybrids' were about as far off, and r²SCAN's by 25%.", "cell": {"atoms": "Ga60 Zn12 O102", "side_Å": 12.78, "film's_density_g/cm³": 5.2}, "site": "cell 6, site 99, an O that was chosen beside its cell's widest void", "cell's_gap_eV": {"r²SCAN": 2.15, "HSE06": 3.37, "DD-PBE0": 4.68, "HISS": 4.33, "HSE06, relaxed": 3.42}, "charges": [{"charge": "0", "starting_structures": "177", "it_is": "two hydroxyls", "its_anions": [{"atom": "O", "its_metals_(and_how_many_O_each_has)": "Ga at 1.93 Å (4 O), Ga at 2.10 Å (5 O)", "Bader_charge_e": -1.31}, {"atom": "O", "its_metals_(and_how_many_O_each_has)": "Ga at 1.90 Å (5 O), Ga at 1.97 Å (5 O)", "Bader_charge_e": -1.32}], "hydrogen": [{"nearest_O_Å": 0.983, "next_O_Å": 1.64, "between_those_O_Å": 2.57, "nearest_O's_metals": "Ga at 1.90 Å (5 O), Ga at 1.97 Å (5 O)", "other_H_Å": 4.926, "Bader_charge_e": 0.61}, {"nearest_O_Å": 0.989, "next_O_Å": 1.73, "between_those_O_Å": 2.68, "nearest_O's_metals": "Ga at 1.93 Å (4 O), Ga at 2.10 Å (5 O)", "other_H_Å": 4.926, "Bader_charge_e": 0.62}], "from_the_chosen_site_Å": 1.68, "film's_change": {"furthest_move": "Ga by 0.47 Å"}, "atoms_within_3.5_Å_xyz": "Ga -0.20 0.12 -0.04; O 1.24 0.52 -1.14; O -0.54 -1.46 0.94; O 1.12 0.75 1.46; O -1.12 -0.75 -1.46; O -1.46 1.42 0.48; H 1.50 -0.01 1.96; H -1.00 -0.22 -2.28; Ga 0.50 -2.78 0.18; Ga 2.73 1.09 -0.24; Ga -2.37 -1.89 1.11; Zn 0.71 1.88 -2.56; O 2.23 -2.32 0.54; O 0.43 3.13 -0.91; Ga -1.29 3.08 -0.41; O 0.14 -2.99 -1.63; Ga 0.49 2.07 2.71; Ga -2.48 1.22 2.08", "its_own_atoms'_wavenumbers_cm⁻¹": [3288, 3252, 1159, 1141, 853, 795, 557, 471, 458, 387, 304, 282], "formation_energy_eV": {"r²SCAN": -0.16, "HSE06": 0.19, "DD-PBE0": 0.15, "HISS": 0.07, "HSE06, relaxed": 0.18}, "to_add_for_a_free_energy_eV": {"against": "0.01 bar of H₂O", "100 °C": 0.87}, "lowest_form_of_the_other_sort": {"it_is": "a whole molecule", "its_anions": [{"atom": "O", "its_metals_(and_how_many_O_each_has)": "Ga at 2.11 Å (5 O), Ga at 2.32 Å (5 O)", "Bader_charge_e": -1.29}], "hydrogen": [{"nearest_O_Å": 1.027, "next_O_Å": 1.49, "between_those_O_Å": 2.47, "nearest_O's_metals": "Ga at 2.11 Å (5 O), Ga at 2.32 Å (5 O)", "other_H_Å": 1.569, "Bader_charge_e": 0.63}, {"nearest_O_Å": 1.003, "next_O_Å": 1.61, "between_those_O_Å": 2.57, "nearest_O's_metals": "Ga at 2.11 Å (5 O), Ga at 2.32 Å (5 O)", "other_H_Å": 1.569, "Bader_charge_e": 0.63}], "from_the_chosen_site_Å": 2.68, "film's_change": {"furthest_move": "O by 0.36 Å"}, "its_own_atoms'_wavenumbers_cm⁻¹": [2978, 2566, 1709, 1131, 1042, 905, 461, 343, 296], "formation_energy_eV": {"r²SCAN": -0.12, "HSE06": 0.22, "DD-PBE0": 0.18, "HISS": 0.14, "HSE06, relaxed": 0.21}, "to_add_for_a_free_energy_eV": {"against": "0.01 bar of H₂O", "100 °C": 0.88}}}], "two_hydroxyls_over_the_whole_molecule_eV": {"r²SCAN": -0.05, "HSE06": -0.03, "DD-PBE0": -0.03, "HISS": -0.06, "HSE06, relaxed": -0.03}, "note_on_the_runs": "A run of rough relaxations has up to four, with the time of all and the steps of the longest.", "run_times": ["rough r²SCAN relaxations of a search, in our DFT code, 49 runs (174 to 177 atoms): 137 to 2,951 s each on 4 vCPUs (AMD EPYC, Intel Xeon).", "relaxations with a learned potential, and not DFT (177 atoms): 7 s on one shared H100.", "r²SCAN relaxation and single point, in our DFT code, 3 runs (174 to 177 atoms): 252 to 545 s each on 8 vCPUs (AMD EPYC, Intel Xeon).", "single points in HSE06, DD-PBE0, HISS, with the search for lower states, in our DFT code, 3 runs (174 to 177 atoms): 41 to 50 s each on one H100.", "HSE06 relaxation and single point, in our DFT code, 3 runs (174 to 177 atoms): 21 to 34 s each on one H100.", "r²SCAN force constants by finite differences, in our DFT code, 3 runs (174 to 177 atoms): 406 to 2,077 s each on 8 vCPUs (AMD EPYC, Intel Xeon).", "the molecule H₂O in each method, with its modes, in our DFT code (3 atoms): 202 s on 8 vCPUs (AMD EPYC).", "single points in r²SCAN, HSE06, DD-PBE0, HISS, with the search for lower states, in our DFT code (174 atoms): 133 s on one H100.", "single points in HSE06, with the search for lower states, in our DFT code (174 atoms): 40 s on one H100."]}